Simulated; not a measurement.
{"formula": "CoSi2", "space_group": "Fm-3m", "property": "relaxed structure and ground state", "method": {"name": "AM05", "program": "VASP 6.6.1", "in_general": "The crystal is relaxed with density functional theory in VASP, a plane-wave PAW code, using AM05, a GGA functional, with spin. DFT starts from a learned potential's guess (PET-MAD or PET-OMat) where that lies near the starting structure, and from the starting structure too where the guess goes far. A few collinear magnetic orders are tried wherever a moment survives, and the relaxation keeps the starting symmetry unless such an order lowers it. All this is at 0 K, for perfectly ordered crystals, without zero-point energy, spin–orbit coupling, a Hubbard U or long-range dispersion forces. VASP gives the energies, forces and stresses, and our own optimiser moves the atoms and the cell, with the stress corrected for the finite cutoff."}, "values": {"volume_Å3_per_atom": 12.44, "density_g_per_cm3": 5.12, "formation_energy_eV_per_atom": -0.611, "band_gap_eV": 0.0, "magnetic_order": "none"}, "structure": {"cell": {"a": 5.304}, "sites": [["Co", "4a", 0, 0, 0], ["Si", "8c", 0.25, 0.25, 0.25]], "relaxed_in": "AM05", "starting_structure": "a measured one from the Crystallography Open Database", "before_relaxation": {"space_group": "Fm-3m", "cell": {"a": 5.365}, "sites": [["Co", "4a", 0, 0, 0], ["Si", "8c", 0.25, 0.25, 0.25]]}}, "measured": ["Measured at an unlisted temperature: a = 5.365 Å (Comptes Rendus Hebdomadaires des Seances de l'Academie des Sciences 231, 626, 1950; COD 1008148). The relaxed volume is 3.4% smaller."], "notes_on_the_results": {"notes": ["Relaxed CoSi₂: space group Fm-3m, 3 atoms in the primitive cell, 12.44 Å³ per atom, 5.12 g/cm³", "Neighbours: Co has 8 Si at 2.30 Å [cube]. Si has 4 Co at 2.30 Å and 6 Si at 2.65 Å. The shortest Co–Co distance is 3.75 Å.", "Formation energy: −0.611 eV per atom, from ferromagnetic hcp Co (space group P6_3/mmc) and Si (space group Fd-3m).", "Magnetism: no moments. No lower state came from starting with parallel spins.", "Band gap (AM05): none, so it is a metal. The density of states at the Fermi level, averaged over about 0.1 eV, is 0.33 per eV per atom."]}, "run_times": {"this_calculation": ["VASP, AM05 single point, 3 runs (3 atoms, light settings): from 10 s (9×9×9 k-mesh) to 12 s (9×9×9 k-mesh, spin-polarised) on 16 vCPUs, summing to 34 s.", "The learned potential PET-OMat, finite-difference Hessian to precondition DFT's relaxation, 2 runs (3 atoms): 9 s each on 4 vCPUs (AMD EPYC).", "VASP, AM05 relaxation, 2 runs (3 atoms, 3 steps): 25 s (8×8×8 k-mesh) and 54 s (14×14×14 k-mesh) on 16 vCPUs (AMD EPYC).", "VASP, AM05 single point with band energies (3 atoms, 11×11×11 k-mesh, bands at 108 k-points): 16 s on 16 vCPUs (AMD EPYC).", "Together these used 36 vCPU-minutes."]}}